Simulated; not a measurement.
{"formula": "YPt2In2", "space_group": "P-3m1", "property": "orbital make-up of the electronic states", "method": {"name": "r²SCAN, with Löwdin's projections of the states", "program": "our DFT code", "known_error": "In our tests on 61 crystals, our DFT code and VASP agreed within 0.05 eV on a centre and 1 point on a share nine times in ten, but another choice of orbitals often changes a share by 10 to 60% of itself, and typically moves a centre by 0.1 eV, or by 0.3 for an early metal's d and 0.7 for a metal's p."}, "notes": ["Our DFT code projects the states on free atoms' orbitals, made orthogonal by Löwdin's method, and our own script averages over energy, so counts and shares are approximate.", "A shell's centre is the mean energy of the middle 80% of its filled states, over all its element's atoms, and its marks are the means around their 10% and 90% points. Its count includes its share of the bonds, so a formally empty shell has one too.", "Energies are from the Fermi level, and states are counted down to −12 eV, or −17 for Y 4d, In 5s and In 5p. A shell may have gaps between its marks, so its centre is a mean and needn't be a level. Weight in a distant band can pull a mark far out, and the centre too.", "Densities of states are of both spins, and are converged to about 5%, except beside narrow peaks and in dips. Those at the Fermi level are averaged over about 0.1 eV, so beside a steep edge they take in its tail.", "The rest of the states lies in shells that aren't named, such as most elements' outer s, or in no orbital, as between the atoms. Most metals' empty p shells aren't projected on, so their neighbours' counts and shares take in part of that weight.", "The d shell of Y is wide enough to take in part of the neighbours' states, so its weight in the filled states and at the Fermi level can be too high.", "These states are calculated without spin–orbit coupling, which would split In 5p and Pt 5d."], "caution": "The crystal's structure or ground state is in some doubt; see the notes after the results.", "structure": {"cell": {"a": 4.781, "c": 5.479}, "sites": [["Y", "1a", 0, 0, 0], ["Pt", "2d", "1/3", "2/3", 0.1676], ["In", "2d", "1/3", "2/3", 0.654]], "relaxed_in": "r²SCAN", "starting_structure": "a calculated one from the Alexandria database"}, "values": {"filled_shells": {"Y 4d": {"electrons_per_atom": 2.0, "centre_eV": -3.1, "lower_mark_eV": -6.2, "upper_mark_eV": -0.5}, "Pt 5d": {"electrons_per_atom": 9.0, "centre_eV": -3.36, "lower_mark_eV": -4.7, "upper_mark_eV": -2.1}, "In 5s": {"electrons_per_atom": 1.1, "centre_eV": -5.98, "lower_mark_eV": -8.3, "upper_mark_eV": -1.5}, "In 5p": {"electrons_per_atom": 2.1, "centre_eV": -3.23, "lower_mark_eV": -6.7, "upper_mark_eV": -0.5}}, "states_at_the_fermi_level_per_eV_per_atom": 0.27, "mean_states_per_eV_per_atom_in_ranges_from_the_fermi_level": {"−1.5 to 0 eV": 0.42, "−0.3 to 0 eV": 0.33, "0 to 0.3 eV": 0.25, "0 to 1.5 eV": 0.3}, "shares_at_the_fermi_level_percent": {"In 5p": 40, "Y 4d": 23, "Pt 5d": 19, "In 5s": 5, "the rest": 13}, "states_at_the_fermi_level_per_eV_per_atom_of_its_element": {"Y 4d": 0.31, "Pt 5d": 0.12, "In 5s": 0.035, "In 5p": 0.26}}, "ground_state": {"method": "r²SCAN", "program": "our DFT code", "energy_above_hull_meV_per_atom": 45, "magnetic_order": "none"}, "notes_on_the_results": {"notes": ["Within 1.5 eV of the Fermi level the density of states, per eV and atom and averaged over about 0.1 eV, is highest (0.78) at the upper end of that range. Within 1.5 eV of the Fermi level it is lowest (0.19) at +0.80 eV.", "The remaining notes are on the crystal's structure and ground state.", "Another structure of this formula, one built by analogy with a form of CePt₂In₂, in space group P2_1/m, lies 22 meV per atom below the crystal."]}, "run_times": {"this_property": ["Our DFT code, r²SCAN single point with density of states (5 atoms, 567 k-points, 3,072-point k-mesh for the density of states): 30 s on 4 vCPUs (AMD EPYC)."]}}